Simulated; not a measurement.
{"formula": "C5H9Al3FN2O12P3", "space_group": "P-1", "property": "relaxed structure and formation energy", "method": {"name": "r²SCAN+rVV10", "program": "dft", "known_error": "On molecular and organic crystals with hydrogen in our tests, none with a Hubbard U, it put 14 formation energies 0.1 eV per atom below their measured enthalpies, and made volumes 5% too small, on average. Its competing phases and elements may have used any of our builds. Put on one zero, their energies agreed within 0.13 meV per atom in nine of ten, but about one magnetic run in fifty ended in another state."}, "notes": ["The hull is built from a list of measured and predicted phases of these elements, in the same method. Most of those were relaxed by a learned potential and then loosely by DFT, which in a few left the potential's cell as it was.", "The formation energy leaves out zero-point energy, which matters with so much hydrogen.", "An organic compound can lie far above the hull and still keep, since its bonds change only over high barriers.", "The groups are judged by their atoms' distances, and leave out bonds to metals.", "A label such as N1 counts that element's sites, in the structure's order.", "Our list of phases has no other structure of this formula, so none was compared.", "The gap in r²SCAN+rVV10 is typically 20 to 30% too narrow, by our tests."], "values": {"formation_energy_eV_per_atom": -1.637, "energy_above_hull_meV_per_atom": 91, "cohesive_energy_eV_per_atom": 5.24, "band_gap_eV": 4.9, "gap_is_direct": false, "least_direct_gap_eV": 4.92, "density_g_per_cm3": 2.16, "volume_Å3_per_atom": 10.61, "magnetic_order": "none", "covalent_groups_of_non_metals_per_formula_unit": {"C5H9N2": 1, "PO4": 3}, "dimensions_of_bonding": 3, "is_polar": false, "nearest_neighbours_Å": {"H–C": 1.08, "N–C": 1.33, "P–O": 1.51, "Al–O": 1.73, "Al–F": 1.86}, "neighbours": {"N1 and N2": "3 C at 1.33 to 1.46 Å", "H1, H2, H3, H4, H5, H6, H7, H8 and H9": "1 C at 1.08 to 1.09 Å", "Al1 and Al2": "4 O at 1.73 to 1.75 Å [AlO₄ tetrahedron, angles 102 to 114°]", "Al3": "4 O (1 at 1.83, 1 at 1.84 and 2 at 1.88 Å) and 2 F at 1.86 and 1.89 Å [AlO₄F₂ octahedron, angles 80 to 96°]", "C1": "1 H at 1.08 Å and 2 N at 1.33 and 1.34 Å (N–C–N 108°)", "C2 and C3": "3 H at 1.09 Å and 1 N at 1.46 Å", "C4 and C5": "1 H at 1.08 Å, 1 C at 1.36 Å and 1 N at 1.38 Å (C–C–N 107°)", "P1, P2 and P3": "4 O at 1.51 to 1.56 Å", "O1, O2, O3, O4, O5, O6, O7, O8, O9, O10, O11 and O12": "1 P at 1.51 to 1.56 Å and 1 Al at 1.73 to 1.88 Å (P–O–Al 127 to 163°)", "F": "2 Al at 1.86 and 1.89 Å (100° apart)"}, "shortest_distances_of_other_pairs_Å": {"Al–Al": 2.87}, "lowest_mixture_of_other_formulas": [{"formula": "AlPO4", "space_group": "P3_221", "share_of_atoms": 0.343, "formation_energy_eV_per_atom": -2.888, "structure_is_from": "the Materials Project"}, {"formula": "(NH4)3Al2(PO4)3", "space_group": "C2/c", "share_of_atoms": 0.305, "formation_energy_eV_per_atom": -1.709, "structure_is_from": "the Materials Project"}, {"formula": "Al(NH3)3F3", "space_group": "P2_1/c", "share_of_atoms": 0.152, "formation_energy_eV_per_atom": -1.305, "structure_is_by_analogy": true}, {"formula": "C", "share_of_atoms": 0.129}, {"formula": "CH4", "space_group": "I-43m", "share_of_atoms": 0.071, "formation_energy_eV_per_atom": -0.258, "structure_is_from": "the Materials Project"}], "energy_above_that_mixture_meV_per_atom": 91}, "measured": ["Measured at 150 K: a = 9.074 Å, b = 9.230 Å, c = 9.309 Å, α = 76.45°, β = 87.34° and γ = 89.39° (Parnham and Morris, Chemistry of Materials, 2006; COD 4001590). The relaxed volume is 1.9% smaller. In the measured cell, the relaxed fractional coordinates put every atom but H within 0.16 Å of its measured place, and every H within 0.28 Å. A measured place of H is often rough, above all where it was found with X-rays, which hardly see H and put it too near the atom that it is bonded to.", "Measured: volume 10.82 Å³/atom (150 K, diffraction)."], "structure": {"cell": {"a": 9.012, "b": 9.198, "c": 9.282, "alpha": 75.03, "beta": 87.31, "gamma": 90.09}, "sites": [["N", "2i", 0.1117, 0.0548, 0.2994], ["N", "2i", 0.1201, 0.2034, 0.4454], ["H", "2i", 0.0383, 0.6755, 0.4645], ["H", "2i", 0.0659, 0.7919, 0.6943], ["H", "2i", 0.0619, 0.0185, 0.8071], ["H", "2i", 0.0973, 0.8637, 0.2213], ["H", "2i", 0.1059, 0.0361, 0.0804], ["H", "2i", 0.123, 0.4298, 0.4481], ["H", "2i", 0.134, 0.2982, 0.6247], ["H", "2i", 0.3204, 0.9459, 0.3498], ["H", "2i", 0.3278, 0.1321, 0.543], ["Al", "2i", 0.1613, 0.6202, 0.0742], ["Al", "2i", 0.3886, 0.6146, 0.6562], ["Al", "2i", 0.4318, 0.1327, 0.913], ["C", "2i", 0.0392, 0.1623, 0.3452], ["C", "2i", 0.059, 0.979, 0.1908], ["C", "2i", 0.0819, 0.3219, 0.5179], ["C", "2i", 0.2429, 0.0275, 0.3712], ["C", "2i", 0.2481, 0.1207, 0.4634], ["P", "2i", 0.1899, 0.3799, 0.9092], ["P", "2i", 0.3572, 0.8326, 0.8505], ["P", "2i", 0.3802, 0.6248, 0.3273], ["O", "2i", 0.0255, 0.3696, 0.8765], ["O", "2i", 0.2014, 0.4428, 0.047], ["O", "2i", 0.2011, 0.7633, 0.9124], ["O", "2i", 0.2455, 0.6445, 0.2304], ["O", "2i", 0.2632, 0.4916, 0.7729], ["O", "2i", 0.2557, 0.2256, 0.9342], ["O", "2i", 0.32, 0.6475, 0.4778], ["O", "2i", 0.3478, 0.0032, 0.8105], ["O", "2i", 0.3913, 0.7845, 0.7044], ["O", "2i", 0.4347, 0.4619, 0.3505], ["O", "2i", 0.4699, 0.7659, 0.966], ["O", "2i", 0.5044, 0.7364, 0.2642], ["F", "2i", 0.3927, 0.9795, 0.0858]], "relaxed_in": "r²SCAN+rVV10", "before_relaxation": {"source": "a measured one from the Crystallography Open Database", "space_group": "P-1", "cell": {"a": 9.074, "b": 9.23, "c": 9.309, "alpha": 76.45, "beta": 87.34, "gamma": 89.39}, "sites": [["N", "2i", 0.1133, 0.0576, 0.2966], ["N", "2i", 0.1195, 0.2103, 0.4392], ["H", "2i", 0.0271, 0.6656, 0.474], ["H", "2i", 0.0408, 0.7822, 0.706], ["H", "2i", 0.0426, 0.0109, 0.8193], ["H", "2i", 0.0942, 0.8771, 0.2126], ["H", "2i", 0.1108, 0.0297, 0.0888], ["H", "2i", 0.1111, 0.4277, 0.44], ["H", "2i", 0.1295, 0.3208, 0.6005], ["H", "2i", 0.307, 0.9474, 0.373], ["H", "2i", 0.3154, 0.1254, 0.535], ["Al", "2i", 0.1607, 0.6253, 0.0741], ["Al", "2i", 0.381, 0.609, 0.6581], ["Al", "2i", 0.4343, 0.1322, 0.9119], ["C", "2i", 0.0465, 0.1712, 0.335], ["C", "2i", 0.065, 0.9822, 0.1856], ["C", "2i", 0.08, 0.3334, 0.507], ["C", "2i", 0.2376, 0.024, 0.3782], ["C", "2i", 0.242, 0.1205, 0.4668], ["P", "2i", 0.1874, 0.3819, 0.9026], ["P", "2i", 0.3539, 0.8318, 0.8543], ["P", "2i", 0.3824, 0.6283, 0.3237], ["O", "2i", 0.0246, 0.3618, 0.8773], ["O", "2i", 0.198, 0.4525, 0.0356], ["O", "2i", 0.2, 0.7696, 0.9194], ["O", "2i", 0.2472, 0.6427, 0.2306], ["O", "2i", 0.2503, 0.4901, 0.7632], ["O", "2i", 0.2621, 0.2328, 0.9287], ["O", "2i", 0.3246, 0.6449, 0.4772], ["O", "2i", 0.3479, 0.0009, 0.8122], ["O", "2i", 0.3821, 0.7763, 0.7113], ["O", "2i", 0.4456, 0.4715, 0.3381], ["O", "2i", 0.4668, 0.7667, 0.9669], ["O", "2i", 0.4974, 0.7452, 0.2628], ["F", "2i", 0.3942, 0.9864, 0.0836]]}}, "notes_on_the_results": {"notes": ["DFT reaches this structure both by itself and after a learned potential has taken the relaxation's first steps. No distortion of lower symmetry was looked for, except any that an order of spins or orbitals brings, so the crystal may be unstable against one.", "Through their 4 O, Al1 and Al2 each share corners with 4 P. Through its 4 O and 2 F, Al3 shares an edge with 1 Al, and corners with 4 P. Through its 4 O, each P shares corners with 4 Al. That count leaves out N and C.", "The formation energy is relative to N₂ molecules, H₂ molecules, fcc Al, graphite, black P (measured enthalpies usually start from red P or else from white P, which lies higher), O₂ molecules and F₂ molecules.", "The relaxed crystal is itself among the listed phases, and the Materials Project or the COD lists a sample in its space group.", "No moments survive from a start with parallel spins.", "The band gap is indirect, from the zone-boundary point k = (0.5, 0, 0) to the zone-boundary point k = (0.5, 0.5, 0.5). The least direct gap lies at the zone-boundary point k = (0.5, 0.5, 0.5). Here k is in the reciprocal axes of the conventional cell."]}, "run_times": {"relaxation_and_ground_state": ["The learned potential PET-MAD, first guess at the structure, which DFT may not use (70 atoms): 76 s on 4 vCPUs (AMD EPYC).", "r²SCAN+rVV10 single point, 2 runs (70 atoms, 18 k-points, spin-polarised): 22 to 23 s each on 16 vCPUs (AMD EPYC).", "r²SCAN+rVV10 relaxation, 5 runs (70 atoms): from 24 s (12 k-points, 8 steps) to 72 s (18 k-points, 14 steps) on 16 vCPUs (AMD EPYC), summing to 3.6 min.", "r²SCAN+rVV10 single point with band energies, 3 runs (70 atoms, 18 k-points): from 23 s (bands at 15 k-points) to 44 s (bands at 68 k-points) on 16 vCPUs (AMD EPYC), summing to 1.8 min.", "Together these used 1.7 vCPU-hours."]}}